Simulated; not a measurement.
{"formula": "LiCrAs2O7", "space_group": "C2", "property": "phonon spectrum", "method": {"name": "harmonic phonons by finite displacements in r²SCAN+U", "program": "Our DFT code for the forces and phonopy 4.13 for the interpolation, with our own scripts for the force constants and sums", "known_error": "In our tests of r²SCAN, 11 of 136 crystals with a measured structure had an imaginary mode, and in 7 crystals whose lowest mode was at 20i to 73i cm⁻¹, VASP's lay within 9 cm⁻¹ of it."}, "notes": ["The force constants are from frozen waves at 6 distinct wavevectors, on a superlattice that is at least 9 Å across.", "The LO–TO splitting is from Born charges and ε∞ found by perturbation theory in our DFT code with PBEsol+U, on the crystal as relaxed in PBEsol+U, with a U of 2.8 eV on Cr, so the longitudinal modes and the highest frequency are less sure than the rest.", "The optical frequencies at Γ are without the shift of the longitudinal modes.", "The zone's boundary is listed only where a wave doubles the cell.", "The dispersion's lines are in the reciprocal axes of the conventional cell, and run from Γ up to the wave that doubles the primitive cell. A point with * is interpolated, which is least sure for the lowest branches, and can make a real mode imaginary. At ζ = 0 the longitudinal modes have their shift for that direction. On a superlattice under 10 Å across, a low mode with * can be off by half or more, as one was in our test of HfVGe. A mode with * that lies below the lowest calculated one may be the interpolation's own error.", "A negative frequency is an imaginary one.", "Wavevectors q are in the reciprocal axes of the conventional cell. After ≡ comes the shortest equivalent one.", "The remaining notes are on the crystal's structure and ground state.", "In our tests on oxides, the gap in r²SCAN with a U missed measured ones by 0.5 eV on average, and was about as often too wide as too narrow.", "r²SCAN+U can choose the wrong magnetic order, or give one to a crystal that really has none."], "caution": "Some of these results are doubtful; see the notes after them.", "structure": {"cell": {"a": 6.655, "b": 8.227, "c": 4.714, "beta": 103.89}, "sites": [["Li", "2a", 0, 0, 0], ["Cr", "2a", 0, 0.6269, 0], ["As", "4c", 0.2151, 0.2843, 0.4077], ["O", "2b", 0, 0.1974, 0.5], ["O", "4c", 0.1079, 0.806, 0.2727], ["O", "4c", 0.1645, 0.4677, 0.2654], ["O", "4c", 0.2491, 0.6411, 0.8302]], "relaxed_in": "r²SCAN+U (U = 1 eV on Cr)", "starting_structure": "a calculated one from the Open Quantum Materials Database"}, "values": {"has_imaginary_modes": null, "highest_frequency_cm-1": 1008, "optical_frequencies_at_gamma_cm-1": [-12, 109, 150, 187, 198, 219, 226, 244, 266, 295, 299, 328, 335, 368, 371, 380, 405, 423, 453, 465, 507, 508, 557, 773, 810, 827, 839, 873, 932, 940], "highest_longitudinal_frequency_at_gamma_cm-1": 1008, "frequencies_at_zone_boundary_cm-1": {"q = (1/2, 1/2, 1/2)": [43, 107, 113, 128, 131, 170, 187, 201, 212, 227, 246, 260, 277, 314, 315, 330, 347, 358, 393, 422, 436, 462, 481, 500, 513, 576, 764, 824, 836, 855, 900, 937, 968], "q = (1/2, 1/2, 0)": [47, 82, 108, 131, 141, 149, 161, 185, 207, 249, 261, 273, 296, 307, 327, 342, 348, 366, 384, 398, 410, 464, 467, 515, 545, 590, 796, 814, 839, 852, 885, 935, 991], "q = (0, 0, 1/2)": [50, 106, 112, 136, 153, 164, 193, 214, 218, 229, 254, 269, 287, 290, 296, 342, 344, 380, 391, 397, 430, 464, 474, 497, 544, 560, 787, 822, 833, 865, 906, 941, 971], "q = (1, 0, 0) ≡ (0, 1, 0)": [85, 97, 128, 136, 139, 157, 164, 211, 219, 226, 263, 277, 288, 313, 316, 332, 336, 352, 397, 404, 417, 467, 473, 486, 509, 618, 771, 818, 848, 861, 884, 929, 1006], "q = (1, 0, 1/2) ≡ (0, 1, 1/2)": [102, 109, 112, 143, 143, 150, 177, 180, 198, 212, 239, 246, 270, 277, 297, 344, 345, 365, 423, 433, 437, 470, 478, 481, 497, 588, 787, 802, 827, 848, 893, 941, 964]}, "dispersion_cm-1": {"(ζ, 0, 0)": {"ζ = 0": [0, 0, 0, 18, 109, 150, 192, 198, 219, 232, 260, 267, 298, 299, 335, 342, 371, 377, 380, 405, 425, 465, 474, 508, 557, 560, 799, 827, 839, 856, 880, 940, 963], "ζ = 1/12*": [-9, 19, 25, 31, 109, 151, 190, 199, 218, 231, 260, 266, 298, 303, 335, 341, 370, 378, 380, 405, 424, 466, 474, 509, 552, 566, 799, 826, 839, 856, 880, 940, 964], "ζ = 1/2*": [50, 87, 101, 134, 143, 162, 169, 178, 196, 221, 253, 282, 293, 329, 336, 340, 350, 364, 390, 394, 410, 468, 477, 512, 524, 600, 795, 814, 844, 859, 887, 933, 981], "ζ = 1": [85, 97, 128, 136, 139, 157, 164, 211, 219, 226, 263, 277, 288, 313, 316, 332, 336, 352, 397, 404, 417, 467, 473, 486, 509, 618, 771, 818, 848, 861, 884, 929, 1006]}, "(0, ζ, 0)": {"ζ = 0": [-12, 0, 0, 0, 109, 150, 187, 200, 223, 226, 244, 266, 295, 301, 328, 336, 368, 372, 380, 423, 430, 453, 466, 507, 530, 588, 773, 810, 838, 859, 873, 932, 1008], "ζ = 1/12*": [-19, 13, 20, 23, 110, 149, 187, 200, 224, 226, 244, 266, 296, 301, 328, 335, 368, 370, 382, 422, 430, 453, 467, 507, 530, 589, 773, 810, 839, 859, 873, 932, 1008], "ζ = 1/2*": [49, 65, 95, 105, 136, 137, 184, 201, 215, 240, 248, 268, 293, 310, 325, 330, 346, 365, 397, 404, 420, 459, 469, 503, 521, 604, 772, 814, 843, 860, 876, 933, 1008], "ζ = 1": [85, 97, 128, 136, 139, 157, 164, 211, 219, 226, 263, 277, 288, 313, 316, 332, 336, 352, 397, 404, 417, 467, 473, 486, 509, 618, 771, 818, 848, 861, 884, 929, 1006]}, "(0, 0, ζ)": {"ζ = 0": [0, 0, 0, 50, 109, 152, 191, 198, 219, 227, 244, 268, 299, 325, 335, 352, 371, 373, 380, 405, 432, 463, 465, 508, 511, 557, 774, 827, 839, 869, 903, 940, 957], "ζ = 1/24*": [-13, 16, 26, 51, 109, 151, 191, 198, 219, 228, 244, 268, 299, 324, 335, 351, 368, 376, 380, 405, 432, 463, 466, 506, 513, 557, 774, 827, 839, 869, 903, 940, 957], "ζ = 1/4*": [51, 67, 77, 125, 126, 143, 187, 202, 226, 229, 245, 270, 289, 306, 325, 341, 364, 377, 390, 403, 422, 466, 470, 498, 533, 559, 779, 829, 832, 867, 904, 941, 965], "ζ = 1/2": [50, 106, 112, 136, 153, 164, 193, 214, 218, 229, 254, 269, 287, 290, 296, 342, 344, 380, 391, 397, 430, 464, 474, 497, 544, 560, 787, 822, 833, 865, 906, 941, 971]}}, "density_of_states": {"bin_width_cm-1": 100, "percent_of_modes": [6, 18, 16, 18, 14, 7, 0, 3, 12, 6, 0], "percent_imaginary": 0.1}, "mean_frequency_cm-1": null, "zero_point_energy_meV_per_atom": null, "vibrational_entropy_J_per_K_mol_atoms": null, "isochoric_heat_capacity_J_per_K_mol_atoms": null}, "ground_state": {"method": "r²SCAN+U", "program": "our DFT code", "energy_above_hull_meV_per_atom": 0, "magnetic_order": "antiferromagnetic"}, "notes_on_the_results": {"notes": ["It isn't settled whether any mode is imaginary. The lowest calculated mode is 12i cm⁻¹ at Γ. That mode's stiffness is within the calculation's noise of zero. It has 50% of its kinetic energy on O and 45% on Li. Li moves furthest.", "The sums over the modes don't count as values, since they need every mode to be real, which is in doubt. With every imaginary mode taken as a real one of the same size, the sums over the zone give a mean frequency of 419 cm⁻¹, a zero-point energy of 78.0 meV per atom, and at 298 K an entropy of 17.9 and a heat capacity of 17.7 J/(K·mol of atoms). The lowest gap in the spectrum runs from 444 to 453 cm⁻¹.", "The forces are those of its calculated antiferromagnetic order at 0 K."]}, "run_times": {"this_property": ["Our DFT code, r²SCAN+U single point, 155 runs (spin-polarised): from 10 s (22 atoms, 64 k-points) to 1.9 min (44 atoms, 32 k-points) on 16 vCPUs, summing to 1.9 h.", "Our DFT code, PBEsol+U single point (22 atoms, 45 k-points, spin-polarised): 31 s on 4 vCPUs (Intel Xeon).", "Our DFT code, PBEsol+U single point (22 atoms, 144 k-points, spin-polarised): 7 s on 16 vCPUs (AMD EPYC).", "Our DFT code, PBEsol+U relaxation (22 atoms, 45 k-points, spin-polarised, 7 steps): 23 s on 16 vCPUs (Intel Xeon).", "Our DFT code, PBEsol+U single point with band energies, 3 runs (22 atoms, 144 k-points, spin-polarised): from 12 s (bands at 30 k-points) to 33 s (bands at 76 k-points) on 16 vCPUs, summing to 62 s.", "Our DFT code, PBEsol+U DFPT permittivity and Born charges with their ground state (22 atoms, 75 k-points, further k-points of its own for the field's response, spin-polarised): 21 s on 16 vCPUs (AMD EPYC).", "phonopy, phonon spectrum and thermal properties from given force constants (11 atoms): 5 s on 4 vCPUs (AMD EPYC).", "phonopy, phonon density of states from given force constants (11 atoms): 3 s on 4 vCPUs (AMD EPYC).", "phonopy, phonon dispersion from given force constants (11 atoms): 2 s on 4 vCPUs (AMD EPYC).", "Together these used 31 vCPU-hours."]}}